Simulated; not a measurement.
{"formula": "AsSe2", "space_group": "P2_1", "property": "relaxed structure and formation energy", "method": {"name": "r²SCAN+rVV10", "program": "dft", "known_error": "On crystals of molecules or chains in our tests, it missed measured formation enthalpies by 0.07 eV per atom and volumes by 3% on average. Its competing phases and elements may have used any of our builds. Put on one zero, their energies agreed within 0.13 meV per atom in nine of ten, but about one magnetic run in fifty ended in another state."}, "notes": ["A learned potential took the relaxation's first steps, and DFT finished it. No distortion of lower symmetry was looked for, except any that an order of spins or orbitals brings, so the crystal may be unstable against one.", "The hull is built from a list of measured and predicted phases of these elements, in the same method. Most of those were relaxed by a learned potential and then loosely by DFT, which in a few left the potential's cell as it was.", "A label such as As1 counts that element's sites, in the structure's order.", "The formation energy is relative to grey As and trigonal Se."], "caution": "Some of these results are doubtful; see the notes after them.", "values": {"formation_energy_eV_per_atom": -0.093, "energy_above_hull_meV_per_atom": 21, "cohesive_energy_eV_per_atom": 2.91, "band_gap_eV": 0.9, "gap_is_direct": false, "least_direct_gap_eV": 0.95, "density_g_per_cm3": 5.03, "volume_Å3_per_atom": 25.63, "magnetic_order": "none", "dimensions_of_bonding": 1, "is_polar": true, "nearest_neighbours_Å": {"Se–Se": 2.34, "As–Se": 2.38}, "neighbours": {"As1, As2, As3 and As4": "3 Se at 2.38 to 2.50 Å [AsSe₃ trigonal pyramid]", "Se1, Se2, Se5 and Se6": "2 As at 2.38 to 2.50 Å (88 to 99° apart)", "Se3, Se4, Se7 and Se8": "1 Se at 2.34 to 2.35 Å and 1 As at 2.46 to 2.49 Å (Se–Se–As 105 to 108°)"}, "lowest_mixture_of_other_formulas": [{"formula": "As2Se3", "space_group": "P2_1/c", "share_of_atoms": 0.833, "formation_energy_eV_per_atom": -0.137, "structure_is_from": "the Materials Project"}, {"formula": "Se", "share_of_atoms": 0.167}], "energy_above_that_mixture_meV_per_atom": 21}, "structure": {"cell": {"a": 7.496, "b": 10.446, "c": 8.162, "beta": 105.75}, "sites": [["As", "2a", 0.0426, 0, 0.3789], ["As", "2a", 0.095, 0.5075, 0.1567], ["As", "2a", 0.2585, 0.2829, 0.9312], ["As", "2a", 0.3868, 0.289, 0.467], ["Se", "2a", 0.0313, 0.2785, 0.6492], ["Se", "2a", 0.0398, 0.2822, 0.1138], ["Se", "2a", 0.2492, 0.9843, 0.6697], ["Se", "2a", 0.2745, 0.0099, 0.2117], ["Se", "2a", 0.3049, 0.5083, 0.9693], ["Se", "2a", 0.3093, 0.5104, 0.4421], ["Se", "2a", 0.3841, 0.7805, 0.6996], ["Se", "2a", 0.4113, 0.8057, 0.24]], "relaxed_in": "r²SCAN+rVV10", "before_relaxation": {"source": "a guess, made by putting other elements into another crystal's structure, and relaxing or resizing it with learned potentials", "space_group": "P2_1", "cell": {"a": 7.669, "b": 10.819, "c": 8.509, "beta": 106.45}, "sites": [["As", "2a", 0.0342, 0, 0.3761], ["As", "2a", 0.1029, 0.5156, 0.1587], ["As", "2a", 0.2539, 0.2956, 0.9442], ["As", "2a", 0.3933, 0.3077, 0.4716], ["Se", "2a", 0.0428, 0.2874, 0.6655], ["Se", "2a", 0.0431, 0.2976, 0.1156], ["Se", "2a", 0.2328, 0.9829, 0.6558], ["Se", "2a", 0.2649, 0.0192, 0.2226], ["Se", "2a", 0.3057, 0.5136, 0.9807], ["Se", "2a", 0.3119, 0.5198, 0.4351], ["Se", "2a", 0.3799, 0.7909, 0.6821], ["Se", "2a", 0.4126, 0.8267, 0.2472]]}}, "notes_on_the_results": {"notes": ["Through their 3 Se, As1 and As4 each share a corner with 1 As (As–Se–As 99°). Through their 3 Se, As2 and As3 each share an edge with 1 As, and a corner with 1 As (As–Se–As 99°).", "The strongest bonds, judged by their lengths, form chains, and the shortest contact between those is As–Se at 3.16 Å.", "Another structure of this formula, one from Alexandria in space group C2, whose strongest bonds, judged by their lengths, form layers, lies 6 meV per atom below the crystal. That structure has a formation energy of −0.099 eV per atom and 26.5 Å³ per atom, and is listed with 12 atoms in its primitive cell. On its own mesh of k-points, that structure's gap is 1.4 eV in r²SCAN+rVV10.", "No moments survive from a start with parallel spins.", "The band gap is indirect, from a point near k = (0.19, 0, 0) to Γ. At their nearest, the two edges' k-points lie 0.17 Å⁻¹ apart. The least direct gap lies at a point near k = (0.13, 0, 0.01). Here k is in the reciprocal axes of the conventional cell.", "At its size, the gap in r²SCAN+rVV10 is typically 20 to 40% too narrow, by our tests, and can be under half the real one."]}, "run_times": {"relaxation_and_ground_state": ["The learned potential PET-MAD, first guess at the structure, which DFT may not use (24 atoms): 21 s on 4 vCPUs (AMD EPYC).", "r²SCAN+rVV10 single point (24 atoms, 16 k-points, spin-polarised): 21 s on 16 vCPUs (AMD EPYC).", "r²SCAN+rVV10 relaxation, 3 runs (24 atoms): from 33 s (72 k-points, 2 steps) to 59 s (36 k-points, 7 steps) on 16 vCPUs (AMD EPYC), summing to 2.1 min.", "r²SCAN+rVV10 single point with band energies, 2 runs (24 atoms, 40 k-points): 55 s (bands at 52 k-points) and 62 s (bands at 94 k-points) on 16 vCPUs (AMD EPYC).", "Together these used 72 vCPU-minutes."]}}